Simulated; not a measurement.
{"series": "Guests on sites of Ni at the intrinsic stacking fault on (1 1 1) in fcc Ni", "what_changes": "the guest", "about": "These values are gathered from the members' own records, and the series may have further members that aren't given here. A pair of members is compared in the methods that have both. The methods disagree on it if two put it in opposite orders, each by more than any stated margin, and it's otherwise too close to tell if one is within that margin. Signs are counted likewise. A percentage is null where the mean size is within the margin. Agreement between methods doesn't show that they're right.", "quantities": [{"quantity": "the segregation energy on the site nearest the fault's middle, in eV", "methods_and_checks": [{"for": ["a vacancy of Ni"], "about": "Each energy is against a site far from the fault, and is negative where the fault binds the guest. These segregation energies haven't been checked against measurements."}, {"for": ["Li on a site of Ni", "Be on a site of Ni", "Mg on a site of Ni", "Al on a site of Ni", "Si on a site of Ni", "P on a site of Ni", "S on a site of Ni", "Ca on a site of Ni", "Sc on a site of Ni", "Ti on a site of Ni", "V on a site of Ni", "Cr on a site of Ni", "Mn on a site of Ni", "Fe on a site of Ni", "Co on a site of Ni", "Cu on a site of Ni", "Zn on a site of Ni", "Ga on a site of Ni", "Ge on a site of Ni", "As on a site of Ni", "Se on a site of Ni", "Y on a site of Ni", "Zr on a site of Ni", "Nb on a site of Ni", "Mo on a site of Ni", "Ru on a site of Ni", "Rh on a site of Ni", "Pd on a site of Ni", "Ag on a site of Ni", "Cd on a site of Ni", "In on a site of Ni", "Sn on a site of Ni", "Sb on a site of Ni", "Te on a site of Ni", "La on a site of Ni", "Hf on a site of Ni", "Ta on a site of Ni", "W on a site of Ni", "Re on a site of Ni", "Os on a site of Ni", "Ir on a site of Ni", "Pt on a site of Ni", "Au on a site of Ni", "Pb on a site of Ni", "Bi on a site of Ni"], "about": "Each energy is against a site far from the fault, and is negative where the fault binds the guest. No segregation energy has been checked directly. The changes that they imply in an intrinsic fault's energy missed their check against four measured alloys of Cu and Ag, with 5 to 10% of solute: all fell, as measured, but the median error was 75% (8 mJ/m²), and the three of Cu fell too far."}], "members": [{"member": "a vacancy of Ni"}, {"member": "Li on a site of Ni"}, {"member": "Be on a site of Ni"}, {"member": "Mg on a site of Ni"}, {"member": "Al on a site of Ni"}, {"member": "Si on a site of Ni"}, {"member": "P on a site of Ni"}, {"member": "S on a site of Ni"}, {"member": "Ca on a site of Ni"}, {"member": "Sc on a site of Ni"}, {"member": "Ti on a site of Ni"}, {"member": "V on a site of Ni"}, {"member": "Cr on a site of Ni"}, {"member": "Mn on a site of Ni"}, {"member": "Fe on a site of Ni"}, {"member": "Co on a site of Ni"}, {"member": "Cu on a site of Ni"}, {"member": "Zn on a site of Ni"}, {"member": "Ga on a site of Ni"}, {"member": "Ge on a site of Ni"}, {"member": "As on a site of Ni"}, {"member": "Se on a site of Ni"}, {"member": "Y on a site of Ni"}, {"member": "Zr on a site of Ni"}, {"member": "Nb on a site of Ni"}, {"member": "Mo on a site of Ni"}, {"member": "Ru on a site of Ni"}, {"member": "Rh on a site of Ni"}, {"member": "Pd on a site of Ni"}, {"member": "Ag on a site of Ni"}, {"member": "Cd on a site of Ni"}, {"member": "In on a site of Ni"}, {"member": "Sn on a site of Ni"}, {"member": "Sb on a site of Ni"}, {"member": "Te on a site of Ni"}, {"member": "La on a site of Ni"}, {"member": "Hf on a site of Ni"}, {"member": "Ta on a site of Ni"}, {"member": "W on a site of Ni"}, {"member": "Re on a site of Ni"}, {"member": "Os on a site of Ni"}, {"member": "Ir on a site of Ni"}, {"member": "Pt on a site of Ni"}, {"member": "Au on a site of Ni"}, {"member": "Pb on a site of Ni"}, {"member": "Bi on a site of Ni"}]}, {"quantity": "the segregation energy on the next site, 3.0 Å from the fault's middle, in eV", "methods_and_checks": [{"for": ["a vacancy of Ni"], "about": "Each energy is against a site far from the fault, and is negative where the fault binds the guest. These segregation energies haven't been checked against measurements."}, {"for": ["Li on a site of Ni", "Be on a site of Ni", "Mg on a site of Ni", "Al on a site of Ni", "Si on a site of Ni", "P on a site of Ni", "S on a site of Ni", "Ca on a site of Ni", "Sc on a site of Ni", "Ti on a site of Ni", "V on a site of Ni", "Cr on a site of Ni", "Mn on a site of Ni", "Fe on a site of Ni", "Co on a site of Ni", "Cu on a site of Ni", "Zn on a site of Ni", "Ga on a site of Ni", "Ge on a site of Ni", "As on a site of Ni", "Se on a site of Ni", "Y on a site of Ni", "Zr on a site of Ni", "Nb on a site of Ni", "Mo on a site of Ni", "Ru on a site of Ni", "Rh on a site of Ni", "Pd on a site of Ni", "Ag on a site of Ni", "Cd on a site of Ni", "In on a site of Ni", "Sn on a site of Ni", "Sb on a site of Ni", "Te on a site of Ni", "La on a site of Ni", "Hf on a site of Ni", "Ta on a site of Ni", "W on a site of Ni", "Re on a site of Ni", "Os on a site of Ni", "Ir on a site of Ni", "Pt on a site of Ni", "Au on a site of Ni", "Pb on a site of Ni", "Bi on a site of Ni"], "about": "Each energy is against a site far from the fault, and is negative where the fault binds the guest. No segregation energy has been checked directly. The changes that they imply in an intrinsic fault's energy missed their check against four measured alloys of Cu and Ag, with 5 to 10% of solute: all fell, as measured, but the median error was 75% (8 mJ/m²), and the three of Cu fell too far."}], "members": [{"member": "a vacancy of Ni"}, {"member": "Li on a site of Ni"}, {"member": "Be on a site of Ni"}, {"member": "Mg on a site of Ni"}, {"member": "Al on a site of Ni"}, {"member": "Si on a site of Ni"}, {"member": "P on a site of Ni"}, {"member": "S on a site of Ni"}, {"member": "Ca on a site of Ni"}, {"member": "Sc on a site of Ni"}, {"member": "Ti on a site of Ni"}, {"member": "V on a site of Ni"}, {"member": "Cr on a site of Ni"}, {"member": "Mn on a site of Ni"}, {"member": "Fe on a site of Ni"}, {"member": "Co on a site of Ni"}, {"member": "Cu on a site of Ni"}, {"member": "Zn on a site of Ni"}, {"member": "Ga on a site of Ni"}, {"member": "Ge on a site of Ni"}, {"member": "As on a site of Ni"}, {"member": "Se on a site of Ni"}, {"member": "Y on a site of Ni"}, {"member": "Zr on a site of Ni"}, {"member": "Nb on a site of Ni"}, {"member": "Mo on a site of Ni"}, {"member": "Ru on a site of Ni"}, {"member": "Rh on a site of Ni"}, {"member": "Pd on a site of Ni"}, {"member": "Ag on a site of Ni"}, {"member": "Cd on a site of Ni"}, {"member": "In on a site of Ni"}, {"member": "Sn on a site of Ni"}, {"member": "Sb on a site of Ni"}, {"member": "Te on a site of Ni"}, {"member": "La on a site of Ni"}, {"member": "Hf on a site of Ni"}, {"member": "Ta on a site of Ni"}, {"member": "W on a site of Ni"}, {"member": "Re on a site of Ni"}, {"member": "Os on a site of Ni"}, {"member": "Ir on a site of Ni"}, {"member": "Pt on a site of Ni"}, {"member": "Au on a site of Ni"}, {"member": "Pb on a site of Ni"}, {"member": "Bi on a site of Ni"}]}]}